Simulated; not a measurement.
{"property": "formation energy and charge levels of a defect in a 2D semiconductor or insulator", "host": "monolayer WSe₂ (2H)", "formula": "WSe2", "defect": "Ru on a site of W beside O on a site of Se", "symbol": "Ru_W–O_Se", "series": ["Atoms on a site of W, beside O on a site of Se, in monolayer WSe₂, with what is put in changing", "Monolayers with Ru on the site of a cation beside O on the site of an anion, with the host changing"], "method": "Plane-wave PAW DFT in our DFT code, on a free-standing monolayer that repeats only in its plane, with no symmetry and no vibrations. r²SCAN+rVV10 made 84 rough relaxations in a cell of 48 sites at one k-point, from different sites, remade bonds, random moves and net spins, and from the lowest neutral shapes among 120 relaxations in a learned potential. The search had no starts from the learned potential PET-MAD. In 3,051 other cases its starts gave a neutral form over 0.1 eV (4% of a typical gap) below the other first starts' in 1.0%, and such a form of another defect in 2.4%. That test covered only neutral states. r²SCAN+rVV10 relaxed the lowest few at each charge in the main cell of 108 sites at Γ, and HSE06, which has no dispersion here, relaxed the lowest few of those, and each charge's shape at the next. r²SCAN+rVV10 also tried HSE06's lowest. rev-vdW-DF2 relaxed only r²SCAN+rVV10's lowest, or failing that HSE06's. Each of these three functionals has its own lattice, which is held. Forces were brought under 0.025 eV/Å. The charges from −2 to +2 were tried. The screened hybrid is a single point on HSE06's structure. It is r²SCAN with a share of exact exchange that follows the sheet's calculated screening, from 6% at short range to 100% at long range. Spin–orbit coupling is only in the values that name it, which are single points with any moment along the normal. Each listed charge's lowest state in the main cell was tested by our DFT code's search for lower electronic states. A charged cell is corrected to a lone defect by our own form of the dielectric-slab correction (after Komsa and others, Phys. Rev. X 4, 031044), with r²SCAN+rVV10's static polarisabilities and the far atoms' potentials.", "lab_check_and_known_error": "This kind missed its lab check for levels, sites and ionisation energies, and passed it for the type of doping. The levels were measured by tunnelling in Mo and W dichalcogenides on substrates, while these sheets are free, and are themselves uncertain by 0.1 to 0.35 eV. With spin–orbit shifts added, HSE06's one-electron levels missed 21 measured depths by 0.30 eV on average (14% of the gap, against a mark of 10%), mostly by being shallower, and ordered 87% of clearly different pairs rightly. Its charge transition levels missed 12 by 0.29 eV (15%), the screened hybrid's by 0.27 (14%), and both ordered only 55% rightly. HSE06 had the measured type of doping in 24 of 26 cases, and the site, shape or spin in 10 of 14, some of them measured on thicker crystals, and two hosts' ionisation energies missed by 3% on average. Before doubtful measurements were set aside those were 25 of 29, 10 of 15 and, for three hosts, 6%. No formation energy was checked against a measurement. In r²SCAN+rVV10, and mostly in Mo and W dichalcogenides, a cell about twice as large moved formation energies and levels by 0.02 eV on average (under 1% of the mean energy or gap), though a shallow carrier's can move by 0.2. In that functional VASP repeated 49 formation energies to 0.02 eV on average (0.7% of their mean size), and 99 levels to under 0.01 eV (0.3% of the gap). In 59 cases from across this kind, a search with three times the starts found an HSE06 state that was over 0.1 eV lower (4% of a typical gap) at 10 of 195 charges, by up to 0.85 eV, though at none in a Mo or W dichalcogenide.", "definitions": "A defect counts as named while its guests stay near their sites and no other atom leaves its own by most of a bond. Other defects of the same atoms, such as swaps, weren't searched in full. Charge transition levels are thermodynamic, between the lowest shapes and spins found at each charge, and include the weakly screened energy of charging a sheet in vacuum. Of the band gaps, only the screened hybrid's and G₀W₀'s have that energy too, so a level just beyond another method's edge (a negative depth) can be inside a free sheet's gap. The screened hybrid's depths can be a few tenths of an eV too large, as its gap is mostly wider than G₀W₀'s and lacks spin–orbit coupling. A substrate or a dielectric would narrow the gap, and make donors and acceptors shallower. A carrier spreads over the cell if its mean weight on the outer half of the atoms is over 60% of that on all. A charge that is only such a carrier isn't counted, and a method that doesn't hold a charge has no value for its levels. A defect that is positive at mid-gap acts as a donor, and one that is negative as an acceptor, while a neutral one may still be a deep trap. There two charges are given where a level lies within 0.1 eV, and a neutral defect's spread carrier counts as given up. The screening length is 2π times the in-plane polarisability. One-electron levels are Kohn–Sham eigenvalues above that method's valence band, aligned by the far atoms with no charge correction. They're among the ten bands on either side of the last filled one, less those that spread over the cell. Without spin or spin–orbit coupling each holds two electrons. HSE06's solid reservoirs have r²SCAN+rVV10's cells, which are scaled to its own minimum unless they hold layers, chains or molecules. In a limit that is rich in one of the host's elements, the monolayer sets the other's, and no further compound is considered. A method in which the monolayer is unstable against its elements has no such limits. Heights count from the bent sheet, and nearest atoms are in Å from the defect's middle, with z along the normal. Moments are Hirshfeld's. A small v is a vacancy.", "notes": ["HSE06 suits metals poorly, so its formation energies that rest on metallic Ru are less sure, though the levels don't rest on that. In HSE06, r²SCAN+rVV10 and rev-vdW-DF2 that metal has a cohesion of about 5.3, 6.7 and 7.2 eV an atom.", "Ru_W–O_Se(0) is counted, in r²SCAN+rVV10 and the runs that start from it, with another shape. There: One Ru lies 0.27 Å along the normal and 0.23 Å sideways from a site of W, with 5 Se at 2.41 (×2) and 2.49 (×3) Å and 6 W at 3.12 (×2), 3.29 (×2) and 3.47 (×2) Å. One O lies 0.49 Å inwards and 0.41 Å sideways from a site of Se, with 2 W at 1.96 Å. The two sites are 2.52 Å apart. The Ru and the O are 2.94 Å apart."], "host_values": {"lattice_constants_Å": {"HSE06": [3.287], "r²SCAN+rVV10": [3.299], "rev-vdW-DF2": [3.304]}, "bonds_in_HSE06_Å": {"W–Se": [2.52]}, "band_gap_eV": {"HSE06": 2.08, "screened hybrid": 2.58, "r²SCAN+rVV10": 1.7, "rev-vdW-DF2": 1.6, "r²SCAN+rVV10 with spin–orbit coupling": 1.41, "G₀W₀ from r²SCAN, on HSE06's structure": 2.35}, "valence_band_from_the_vacuum_eV": {"HSE06": -5.47, "screened hybrid": -5.77, "r²SCAN+rVV10": -5.34, "rev-vdW-DF2": -5.31, "r²SCAN+rVV10 with spin–orbit coupling": -5.09}, "static_screening_length_in_r²SCAN+rVV10_Å": 44.1, "formation_energy_eV_per_formula_unit": {"HSE06": -1.94, "r²SCAN+rVV10": -1.62, "rev-vdW-DF2": -1.48}}, "formation_energy_when_neutral_eV": {"caution": "Some of these results are doubtful; see the notes after them.", "from hcp Ru, O₂ gas, bcc W and solid Se (P3_121)": {"HSE06": 0.65, "r²SCAN+rVV10": 0.41, "rev-vdW-DF2": 0.32}, "on the two limits": "They are lower bounds, since a guest's own compounds with the host's elements may form first, which can raise them by several eV.", "W-rich, with Ru from hcp Ru and O from O₂ gas": {"HSE06": -0.33, "r²SCAN+rVV10": -0.4, "rev-vdW-DF2": -0.42}, "Se-rich, with Ru from hcp Ru and O from O₂ gas": {"HSE06": -1.3, "r²SCAN+rVV10": -1.21, "rev-vdW-DF2": -1.16}, "notes_on_the_results": {"caution": ["At the charge 0, r²SCAN+rVV10 has another shape or spin than HSE06, and rev-vdW-DF2 starts from that."]}}, "energy_to_part_it_into_its_two_neutral_defects_eV": {"HSE06": -0.18, "r²SCAN+rVV10": -0.16, "rev-vdW-DF2": -0.18}, "charge_with_the_Fermi_level_at_mid_gap": {"HSE06": "0", "screened hybrid": "0", "r²SCAN+rVV10": "0", "rev-vdW-DF2": "0"}, "charges_stable_within_the_gap": {"HSE06": [1, 0, -1], "screened hybrid": [1, 0, -1]}, "charge_transition_levels": [{"transition": "(+2/+1)", "from_the_vacuum_eV": {"HSE06": -5.9, "screened hybrid": -5.88, "r²SCAN+rVV10": -5.86, "rev-vdW-DF2": -5.82, "r²SCAN+rVV10 with spin–orbit coupling": -5.84}, "above_the_valence_band_eV": {"HSE06": -0.43, "screened hybrid": -0.11, "r²SCAN+rVV10": -0.52, "rev-vdW-DF2": -0.51, "r²SCAN+rVV10 with spin–orbit coupling": -0.75}, "below_the_conduction_band_eV": {"HSE06": 2.51, "screened hybrid": 2.69, "r²SCAN+rVV10": 2.22, "rev-vdW-DF2": 2.11, "r²SCAN+rVV10 with spin–orbit coupling": 2.16}}, {"transition": "(+1/0)", "caution": "Some of these results are doubtful; see the notes after them.", "from_the_vacuum_eV": {"HSE06": -4.98, "screened hybrid": -4.93, "r²SCAN+rVV10": -4.96, "rev-vdW-DF2": -5.03, "r²SCAN+rVV10 with spin–orbit coupling": -4.94}, "above_the_valence_band_eV": {"HSE06": 0.5, "screened hybrid": 0.83, "r²SCAN+rVV10": 0.39, "rev-vdW-DF2": 0.28, "r²SCAN+rVV10 with spin–orbit coupling": 0.15}, "below_the_conduction_band_eV": {"HSE06": 1.58, "screened hybrid": 1.74, "r²SCAN+rVV10": 1.32, "rev-vdW-DF2": 1.32, "r²SCAN+rVV10 with spin–orbit coupling": 1.27}, "notes_on_the_results": {"caution": ["At the charge 0, r²SCAN+rVV10 has another shape or spin than HSE06, and rev-vdW-DF2 starts from that."]}}, {"transition": "(0/-1)", "caution": "Some of these results are doubtful; see the notes after them.", "from_the_vacuum_eV": {"HSE06": -3.82, "screened hybrid": -3.86, "r²SCAN+rVV10": -3.87, "rev-vdW-DF2": -3.88, "r²SCAN+rVV10 with spin–orbit coupling": -3.87}, "above_the_valence_band_eV": {"HSE06": 1.66, "screened hybrid": 1.9, "r²SCAN+rVV10": 1.47, "rev-vdW-DF2": 1.43, "r²SCAN+rVV10 with spin–orbit coupling": 1.22}, "below_the_conduction_band_eV": {"HSE06": 0.42, "screened hybrid": 0.67, "r²SCAN+rVV10": 0.23, "rev-vdW-DF2": 0.16, "r²SCAN+rVV10 with spin–orbit coupling": 0.19}, "notes_on_the_results": {"caution": ["At the charge 0, r²SCAN+rVV10 has another shape or spin than HSE06, and rev-vdW-DF2 starts from that."]}}, {"transition": "(-1/-2)", "from_the_vacuum_eV": {"HSE06": -3.03, "screened hybrid": -3.03, "r²SCAN+rVV10": -3.07, "rev-vdW-DF2": -3.15, "r²SCAN+rVV10 with spin–orbit coupling": -3.07}, "above_the_valence_band_eV": {"HSE06": 2.44, "screened hybrid": 2.73, "r²SCAN+rVV10": 2.28, "rev-vdW-DF2": 2.16, "r²SCAN+rVV10 with spin–orbit coupling": 2.02}, "below_the_conduction_band_eV": {"HSE06": -0.37, "screened hybrid": -0.16, "r²SCAN+rVV10": -0.57, "rev-vdW-DF2": -0.56, "r²SCAN+rVV10 with spin–orbit coupling": -0.61}}], "agreement_of_the_methods": "HSE06, r²SCAN+rVV10 and rev-vdW-DF2 agree on the sign of the formation energy from the elements, and span 0.33 eV, or 51% of the largest. HSE06, screened hybrid, r²SCAN+rVV10 and rev-vdW-DF2 agree on its charge at mid-gap. From the vacuum, the 4 functionals' (+2/+1) levels span 0.08 eV, or 4% of HSE06's gap. From the vacuum, the 4 functionals' (+1/0) levels span 0.10 eV, or 5% of HSE06's gap. From the vacuum, the 4 functionals' (0/-1) levels span 0.06 eV, or 3% of HSE06's gap. From the vacuum, the 4 functionals' (-1/-2) levels span 0.12 eV, or 6% of HSE06's gap.", "states": [{"charge": 2, "method": "HSE06", "net_spin_μB": 0, "structure": "One Ru lies 0.08 Å along the normal and 0.13 Å sideways from a site of W, with 1 O at 2.11 Å, 5 Se at 2.48 (×3) and 2.51 (×2) Å and 6 W at 3.09 (×2), 3.29 (×2) and 3.40 (×2) Å. One O lies 0.68 Å inwards and 0.06 Å sideways from a site of Se, with 2 W at 2.03 Å and 1 Ru at 2.11 Å. The two sites are 2.52 Å apart. The Ru and the O are 2.12 Å apart.", "Bader_charges_e": ["Ru +0.41", "O -1.08"], "one_electron_levels_in_the_gap_eV": {"HSE06": ["1.04: empty, 47% on W, 30% on Se, 20% on Ru", "1.23: empty, 52% on W, 25% on Se, 18% on Ru, 5% on O", "1.36: empty, 41% on W, 36% on Se, 21% on Ru", "1.84: empty, 44% on Se, 38% on Ru, 11% on W, 7% on O", "1.93: empty, 56% on Se, 33% on Ru, 11% on W"], "r²SCAN+rVV10 with spin–orbit coupling": ["0.42 (×2): empty", "0.60 (×2): empty", "0.75 (×2): empty", "1.01 (×2): empty", "1.17 (×2): empty"]}, "charge_correction_eV": 2.91, "nearest_atoms": ["Ru 0.00 -0.92 -0.14", "O 0.00 0.92 0.91", "W -1.53 1.77 -0.11", "W 1.53 1.77 -0.11", "Se 1.57 -1.91 1.55", "Se -1.57 -1.91 1.55", "Se 1.63 -1.99 -1.68", "Se -1.63 -1.99 -1.68", "Se 0.00 0.84 -1.89", "Se 3.18 0.86 1.60", "Se -3.18 0.86 1.60", "Se -1.60 3.64 1.60", "Se 1.60 3.64 1.60", "W -3.28 -1.04 -0.05", "W 1.65 -3.88 -0.02", "W 3.28 -1.04 -0.05", "W -1.65 -3.88 -0.02", "W 0.00 4.64 -0.06"]}, {"charge": 1, "method": "HSE06", "net_spin_μB": 1, "structure": "One Ru lies 0.09 Å along the normal and 0.29 Å sideways from a site of W, with 1 O at 2.09 Å, 5 Se at 2.44, 2.49 (×2) and 2.53 (×2) Å and 6 W at 2.99 (×2), 3.27 (×2) and 3.59 (×2) Å. One O lies 0.65 Å inwards and 0.17 Å sideways from a site of Se, with 2 W at 2.02 Å and 1 Ru at 2.09 Å. The two sites are 2.52 Å apart. The Ru and the O are 2.09 Å apart.", "largest_moments_μB": ["W 0.33", "W 0.33", "Ru 0.24"], "Bader_charges_e": ["Ru +0.43", "O -1.08"], "one_electron_levels_in_the_gap_eV": {"HSE06": ["0.16: up, filled, 57% on W, 30% on Se, 11% on Ru", "1.50: up, empty, 53% on W, 25% on Se, 18% on Ru", "1.68: up, empty, 46% on W, 37% on Se, 16% on Ru", "2.02: up, empty, 54% on Se, 29% on Ru, 16% on W", "1.24: down, empty, 54% on W, 29% on Se, 16% on Ru", "1.57: down, empty, 51% on W, 25% on Se, 21% on Ru", "1.80: down, empty, 40% on Se, 40% on W, 19% on Ru"], "r²SCAN+rVV10 with spin–orbit coupling": ["0.08: filled", "0.66: empty", "0.84: empty", "0.90: empty", "1.03: empty", "1.11: empty", "1.23: empty", "1.32: empty"]}, "charge_correction_eV": 0.73, "nearest_atoms": ["Ru 0.00 -0.89 -0.16", "O 0.00 0.89 0.94", "W -1.53 1.68 -0.12", "W 1.53 1.68 -0.12", "Se -1.51 -2.04 1.51", "Se 1.51 -2.04 1.51", "Se 0.00 0.81 -1.92", "Se 1.56 -2.13 -1.65", "Se -1.56 -2.13 -1.65", "Se -1.61 3.53 1.60", "Se 1.60 3.53 1.60", "Se 3.16 0.73 1.59", "Se -3.16 0.73 1.59", "W 3.26 -1.17 -0.06", "W -3.26 -1.17 -0.06", "W 1.64 -4.09 -0.02", "W -1.64 -4.09 -0.02", "W 0.00 4.53 -0.06"], "next_states_found": [{"higher_by_eV": {"HSE06": 0.14}, "net_spin_μB": 1, "structure": "One Ru lies 0.15 Å along the normal from a site of W, with 5 Se at 2.44 (×2), 2.48 and 2.50 (×2) Å, 1 O at 2.48 Å and 6 W at 3.24 (×2) and 3.27 (×4) Å. One O lies 0.60 Å inwards and 0.24 Å sideways from a site of Se, with 2 W at 1.99 Å and 1 Ru at 2.48 Å. The two sites are 2.52 Å apart. The Ru and the O are 2.48 Å apart."}]}, {"charge": 0, "method": "HSE06", "net_spin_μB": 0, "structure": "One Ru lies 0.10 Å along the normal and 0.40 Å sideways from a site of W, with 1 O at 2.07 Å, 5 Se at 2.42, 2.50 (×2) and 2.54 (×2) Å and 4 W at 2.92 (×2) and 3.26 (×2) Å. One O lies 0.62 Å inwards and 0.24 Å sideways from a site of Se, with 2 W at 2.02 Å and 1 Ru at 2.07 Å. The two sites are 2.52 Å apart. The Ru and the O are 2.07 Å apart.", "Bader_charges_e": ["Ru +0.42", "O -1.08"], "one_electron_levels_in_the_gap_eV": {"HSE06": ["0.45: filled, 59% on W, 30% on Se, 10% on Ru", "1.72: empty, 54% on W, 25% on Se, 19% on Ru"], "r²SCAN+rVV10 with spin–orbit coupling": ["0.12 (×2): filled", "1.01 (×2): empty", "1.18 (×2): empty"]}, "nearest_atoms": ["Ru 0.00 -0.87 -0.17", "O 0.00 0.87 0.95", "W -1.53 1.62 -0.13", "W 1.53 1.62 -0.13", "Se 1.46 -2.14 1.47", "Se -1.46 -2.14 1.47", "Se 1.50 -2.23 -1.62", "Se -1.50 -2.23 -1.62", "Se 0.00 0.78 -1.94", "Se -1.61 3.46 1.59", "Se 1.61 3.46 1.59", "Se 3.15 0.64 1.58", "Se -3.15 0.64 1.58", "W 3.23 -1.27 -0.06", "W -3.23 -1.27 -0.06", "W 1.59 -4.23 -0.02", "W -1.59 -4.23 -0.02", "W 0.00 4.46 -0.07", "Se 3.25 0.64 -1.72", "Se -3.25 0.64 -1.72"], "next_states_found": [{"higher_by_eV": {"HSE06": 0.03}, "net_spin_μB": 0, "structure": "One Ru lies 0.27 Å along the normal and 0.23 Å sideways from a site of W, with 5 Se at 2.41 (×2) and 2.48 (×3) Å and 6 W at 3.11 (×2), 3.27 (×2) and 3.46 (×2) Å. One O lies 0.49 Å inwards and 0.41 Å sideways from a site of Se, with 2 W at 1.96 Å. The two sites are 2.52 Å apart. The Ru and the O are 2.94 Å apart."}, {"higher_by_eV": {"HSE06": 0.37}, "net_spin_μB": 2, "structure": "One Ru lies 0.16 Å along the normal and 0.21 Å sideways from a site of W, with 5 Se at 2.40, 2.44, 2.46, 2.53 and 2.57 Å, 1 O at 2.54 Å and 6 W at 3.12 (×2), 3.24 (×2), 3.47 and 3.49 Å. One O lies 0.63 Å inwards and 0.21 Å sideways from a site of Se, with 2 W at 1.98 Å and 1 Ru at 2.54 Å. The two sites are 2.52 Å apart. The Ru and the O are 2.55 Å apart."}]}, {"charge": -1, "method": "HSE06", "net_spin_μB": 1, "structure": "One Ru lies 0.27 Å along the normal and 0.38 Å sideways from a site of W, with 5 Se at 2.38, 2.43 (×2), 2.51 and 2.53 Å and 6 W at 2.97, 3.06, 3.15, 3.48 (×2) and 3.69 Å. One O lies 0.53 Å inwards and 0.38 Å sideways from a site of Se, with 2 W at 1.94 and 1.97 Å. The two sites are 2.52 Å apart. The Ru and the O are 3.02 Å apart.", "largest_moments_μB": ["Ru 0.34", "W 0.30", "W 0.16", "Se 0.10"], "Bader_charges_e": ["Ru +0.28", "O -1.12"], "one_electron_levels_in_the_gap_eV": {"HSE06": ["0.22: up, filled, 40% on W, 29% on Se, 20% on Ru, 11% on O", "0.87: up, filled, 48% on W, 34% on Se, 16% on Ru", "1.96: up, empty, 65% on W, 24% on Se, 10% on Ru", "0.36: down, filled, 35% on W, 29% on Se, 26% on Ru, 10% on O", "1.81: down, empty, 49% on W, 33% on Se, 17% on Ru"], "r²SCAN+rVV10 with spin–orbit coupling": ["0.18: filled", "0.30: filled", "0.71: filled", "1.16: empty", "1.32: empty"]}, "charge_correction_eV": 0.76, "nearest_atoms": ["Ru 0.10 -1.32 -0.34", "O -0.10 1.32 1.11", "W 1.40 1.89 0.02", "W -1.61 1.93 0.01", "Se -1.59 -1.80 1.49", "Se 1.77 -2.03 -1.88", "Se 1.56 -1.92 1.51", "Se -1.76 -1.93 -1.78", "Se -0.09 0.79 -1.68", "W 1.66 -3.84 -0.12", "Se -1.68 3.82 1.68", "Se 1.56 3.79 1.67", "W -1.70 -3.78 -0.09", "Se 3.09 0.90 1.62", "W 3.22 -1.01 -0.07", "Se -3.26 0.95 1.65", "W -3.35 -0.92 -0.04", "W -0.06 4.76 0.00", "Se -0.04 -4.78 -1.73", "Se -0.03 -4.72 1.56"], "next_states_found": [{"higher_by_eV": {"HSE06": 0.16}, "net_spin_μB": 1, "structure": "One Ru lies 0.10 Å along the normal and 0.40 Å sideways from a site of W, with 1 O at 2.09 Å, 5 Se at 2.43, 2.47, 2.50 (×2) and 2.54 Å and 5 W at 2.89, 2.97, 3.21, 3.43 and 3.69 Å. One O lies 0.62 Å inwards and 0.24 Å sideways from a site of Se, with 2 W at 2.02 Å and 1 Ru at 2.09 Å. The two sites are 2.52 Å apart. The Ru and the O are 2.09 Å apart."}]}, {"charge": -2, "method": "HSE06", "net_spin_μB": 0, "structure": "One Ru lies 0.26 Å along the normal and 0.54 Å sideways from a site of W, with 5 Se at 2.38 (×2), 2.44, 2.51 and 2.55 Å and 5 W at 2.85, 3.00, 3.05, 3.53 and 3.66 Å. One O lies 0.54 Å inwards and 0.37 Å sideways from a site of Se, with 2 W at 1.93 and 1.99 Å. The two sites are 2.52 Å apart. The Ru and the O are 3.11 Å apart.", "Bader_charges_e": ["Ru +0.24", "O -1.11"], "one_electron_levels_in_the_gap_eV": {"HSE06": ["0.00: filled, 50% on W, 28% on Se, 20% on Ru", "0.21: filled, 59% on W, 31% on Se, 9% on Ru", "0.36: filled, 31% on W, 30% on Se, 29% on Ru, 10% on O", "1.01: filled, 51% on W, 33% on Se, 15% on Ru"], "r²SCAN+rVV10 with spin–orbit coupling": ["0.12 (×2): filled", "0.35 (×2): filled", "0.83 (×2): filled"]}, "charge_correction_eV": 3.03, "nearest_atoms": ["Ru 0.18 -1.37 -0.33", "O -0.18 1.37 1.09", "W 1.31 1.96 0.02", "W -1.72 1.99 0.01", "Se -1.58 -1.64 1.45", "Se -0.16 0.80 -1.63", "Se 1.81 -2.00 -1.94", "Se 1.59 -1.91 1.52", "Se -1.77 -1.81 -1.75", "W 1.69 -3.78 -0.14", "W -1.72 -3.67 -0.08", "Se -1.73 3.89 1.68", "W 3.19 -0.98 -0.09", "Se 1.52 3.86 1.68", "Se 3.03 0.95 1.60", "Se -3.34 1.05 1.66", "W -3.43 -0.78 -0.05", "Se -0.07 -4.69 -1.73", "W -0.09 4.82 0.00", "Se -0.04 -4.64 1.55"], "next_states_found": [{"higher_by_eV": {"HSE06": 0.29}, "net_spin_μB": 2, "structure": "One Ru lies 0.28 Å along the normal and 0.45 Å sideways from a site of W, with 5 Se at 2.40 (×2), 2.48 (×2) and 2.54 Å and 6 W at 2.96 (×2), 3.37, 3.39 and 3.67 (×2) Å. One O lies 0.55 Å inwards and 0.35 Å sideways from a site of Se, with 2 W at 1.96 Å. The two sites are 2.52 Å apart. The Ru and the O are 3.06 Å apart."}]}], "lowest_neutral_shapes_of_the_search": [{"method": "r²SCAN+rVV10, roughly, in the small cell", "above_the_lowest_eV": 0.0, "net_spin_μB": 0, "structure": "One Ru lies 0.27 Å along the normal and 0.23 Å sideways from a site of W, with 5 Se at 2.41 (×2), 2.47 and 2.50 (×2) Å and 6 W at 3.13 (×2), 3.29 (×2) and 3.47 (×2) Å. One O lies 0.49 Å inwards and 0.41 Å sideways from a site of Se, with 2 W at 1.96 Å. The two sites are 2.52 Å apart. The Ru and the O are 2.94 Å apart."}, {"method": "r²SCAN+rVV10, roughly, in the small cell", "above_the_lowest_eV": 0.05, "net_spin_μB": 0, "structure": "One Ru lies 0.09 Å along the normal and 0.38 Å sideways from a site of W, with 1 O at 2.08 Å, 5 Se at 2.43, 2.51 (×2) and 2.55 (×2) Å and 4 W at 2.94 (×2) and 3.29 (×2) Å. One O lies 0.62 Å inwards and 0.22 Å sideways from a site of Se, with 2 W at 2.03 Å and 1 Ru at 2.08 Å. The two sites are 2.52 Å apart. The Ru and the O are 2.07 Å apart."}, {"method": "r²SCAN+rVV10, roughly, in the small cell", "above_the_lowest_eV": 0.35, "net_spin_μB": 2, "structure": "One Ru lies 0.15 Å along the normal and 0.21 Å sideways from a site of W, with 5 Se at 2.41, 2.45, 2.48 and 2.56 (×2) Å and 6 W at 3.12 (×2), 3.25 (×2), 3.47 and 3.51 Å. One O lies 0.62 Å inwards and 0.20 Å sideways from a site of Se, with 2 W at 2.00 Å. The two sites are 2.52 Å apart. The Ru and the O are 2.55 Å apart."}, {"method": "r²SCAN+rVV10, roughly, in the small cell", "above_the_lowest_eV": 0.37, "net_spin_μB": 2, "structure": "One Ru lies 0.09 Å along the normal and 0.23 Å sideways from a site of W, with 1 O at 2.16 Å, 5 Se at 2.46 (×2), 2.51 (×2) and 2.54 Å and 6 W at 2.99, 3.16, 3.19, 3.46, 3.48 and 3.56 Å. One O lies 0.65 Å inwards and 0.14 Å sideways from a site of Se, with 2 W at 2.02 and 2.04 Å and 1 Ru at 2.16 Å. The two sites are 2.53 Å apart. The Ru and the O are 2.17 Å apart."}], "run_times": ["r²SCAN+rVV10 single point in our DFT code (48 atoms): 18 s on 4 vCPUs (AMD EPYC).", "r²SCAN+rVV10 rough relaxations of the search, up to eight in turn, in our DFT code, 17 runs (48 atoms): 113 to 1,574 s each on 4 vCPUs (AMD EPYC 9755).", "relaxations with a learned potential, and not DFT (48 atoms): 3 s on one shared H100.", "r²SCAN+rVV10 single point in our DFT code, 7 runs (108 atoms): 47 to 187 s each on 16 vCPUs (AMD EPYC, AMD EPYC 9755, Intel Xeon 6975P-C).", "r²SCAN+rVV10 relaxation in our DFT code, 13 runs (108 atoms): 144 to 491 s each on 16 vCPUs (AMD EPYC 9755, Intel Xeon 6975P-C, Intel Xeon Platinum 8488C).", "HSE06 single point in our DFT code (108 atoms): 17 s on one H200.", "HSE06 relaxation in our DFT code, 19 runs (108 atoms): 15 to 53 s each on one H100.", "HSE06 search for a lower electronic state in our DFT code, 6 runs (108 atoms): 69 to 98 s each on one H100.", "r²SCAN+rVV10 search for a lower electronic state in our DFT code, 6 runs (108 atoms): 608 to 1,226 s each on 16 vCPUs (AMD EPYC 9755, Intel Xeon 6975P-C).", "screened hybrid single point in our DFT code (108 atoms): 36 s on one H200.", "screened hybrid single point with a search for a lower electronic state in our DFT code, 5 runs (108 atoms): 66 to 162 s each on one H100.", "rev-vdW-DF2 single point in our DFT code (108 atoms): 42 s on 16 vCPUs (AMD EPYC).", "rev-vdW-DF2 relaxation with a search for a lower electronic state in our DFT code, 5 runs (108 atoms): 132 to 511 s each on 16 vCPUs (AMD EPYC 9755, Intel Xeon 6975P-C, Intel Xeon Platinum 8488C).", "r²SCAN+rVV10 spin–orbit single point in our DFT code (108 atoms): 15 s on one H200.", "r²SCAN+rVV10 spin–orbit single point with a search for a lower electronic state in our DFT code, 5 runs (108 atoms): 25 to 59 s each on one H100."]}